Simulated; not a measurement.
{"defect": "a vacancy of Ge", "passivant": "3 H", "place": "3.5 Å into the Ge from interface 1, Ge(001) under GeO₂", "stack": "GeO₂ on Ge(001)", "series": ["H at one Ge vacancy (at Ge74, a vacancy of Ge) in a stack of GeO₂ on Ge(001), by the number of passivating atoms"], "model": "The clean cell has 193 atoms and is 11.4 × 11.4 Å in the plane. It repeats 18 Å of Ge and 11 Å of amorphous GeO₂, with no vacuum. In the plane the Ge has r²SCAN's lattice constant (a = 5.677 Å). The film is one small, fully bonded network of about 3.6 g/cm³, which stands in for the glass. The channel's atoms with one, two and three bonds to O number 4, 4 and 0 at interface 1, and 1, 4 and 3 at interface 2. The cell is one of 48 networks that were annealed by switching bonds under a model of springs, with six H atoms on chosen sorts of site. The learned potential PET-MAD relaxed the lowest, and r²SCAN chose among eight for a low energy, a clean gap, a small field in the channel and a usual density. The cell was aged until 47 anneals and pushes with PET-MAD proposed nothing that r²SCAN put 0.01 eV lower. r²SCAN then relaxed its atoms and its period. A real interface has many local structures, and this is only one.", "method": "Plane-wave PAW DFT in our DFT code, with waves that fade out about a cutoff of 510 eV and end at 561, the one k-point (¼, ¼, ¼) and 0.01 eV of Gaussian smearing. The meta-GGA r²SCAN and the screened hybrid HSE06 each relaxed all the atoms, at a fixed lattice. The learned potential PET-MAD, which knows no charge, relaxed 62 starts of the bare defect and 56 with the passivant, and proposed their forms. Rough neutral single points, and then the relaxed states' orbitals, suggested which charges could be stable with the Fermi level between about -0.2 and 1.2 eV on HSE06's scale below. No charge past ±4 was tried, nor past ±2 in a cell that differs from the clean one only by an O atom or an added H. r²SCAN relaxed the likeliest forms, and any that were built by rule, with the charge +4, +3, +2, +1, 0, −1, −2, −3 or −4 when bare and +2, +1, 0 or −1 with the passivant. In each charge that the bare defect or the passivated one held, it also relaxed any new form among the lowest two that another learned potential found from those forms and 32 or more distortions. For the bare and the passivated defect that search had two rounds, whose starts and forms are counted together, repeats included. The second had more and other distortions, and handed up to twice as many forms to r²SCAN. HSE06 relaxed the lowest of them, and further starts. Each charge's lowest state was then solved again with a free spin and a search for lower electronic states. A charge counts only if it stays at the defect, and its periodic images are removed by this study's own solution of Komsa and Pasquarello's model for layered dielectrics. The single points are only of the charges that HSE06 holds. So small a cell can't show a shallow level. A layer's band edges are calculated apart, in the same functional on a k-mesh, and lined up by the potential at its inner atoms. They are the bulk material's, and lack a thin layer's confinement, though a monolayer's are those of the lone sheet. A crystal's have r²SCAN's shift from spin–orbit coupling, which nothing else has, and a glass's lie in the tails of its bands. No energy has vibrations or temperature.", "known_errors": "Against 10 measured activation energies of H₂'s reaction with dangling bonds and of the H's loss, with zero-point terms, HSE06 was 0.35 eV off on average (16% of their size). That missed our marks, but beat predicting no change between like cases. The others' mean misses were: HISS 0.36 eV (17%), r²SCAN 0.39 eV (18%). At the Si and Ge of a channel, its barriers counted from H₂ in the gas were on average 0.33 eV too low (21%), and its energies to free an H atom 0.48 eV too high (18%). Some of the measured barriers count from H₂ dissolved in the oxide, which could move that first error by 0.1 eV (6%) either way. Those are all in Si, SiGe, SiC or SiO₂, and no other material's, passivant's or step's energy was checked. r²SCAN's anharmonic X–H stretches were on average 2.6% from 12 measured ones, some of them on free surfaces. That failed our check, as it did no better between like cases than predicting no change. Against 10 measured levels of dangling bonds at Si and SiC under SiO₂, HSE06 was 0.58 eV off on average (28% of the gap). That failed our check, as it did no better between like cases than predicting no change. On Si its +1/0 levels were on average 0.31 eV too low (28%), and its 0/−1 levels 0.13 eV too high (12%). On SiC those of a C adatom over a second-layer C, which may not be the measured centre, were 2.01 eV too high (62%). Against 46 measured levels of main-group defects in bulk crystals, placed in the middle of such stacks' channels, HSE06 gave a value for 43, and was 0.13 eV off on average (7% of the gap). That missed our marks, but beat predicting no change between like cases. Against 24 measured levels of transition metals placed likewise, HSE06 was 0.18 eV off on average (13% of the gap). That passed our check. Against 9 measured levels in insulators, which are less surely assigned, HSE06 gave a value for 7, and was 0.54 eV off on average (8% of the insulator's calculated gap), mostly too low. That missed our marks, but beat predicting no change between like cases. Against 36 measured valence offsets at insulators, HSE06 was 0.73 eV off on average (36% of their size), mostly too low. That missed our marks, but beat predicting no change between like cases. HSE06's isotropic hyperfine couplings were a median of 22% from 9 measured ones. That missed our marks, but beat predicting no change between like cases. This stack's HSE06 barrier for holes from Ge into amorphous GeO₂, as a mean over its interfaces, is 0.64 eV (16%) under the median of 3 laboratories' measurements, which span 0.9 eV. A 4×4 k-mesh moved r²SCAN's formation energies of seven defects by up to 0.03 eV (about 1%) in a stack on Si that is 12 Å wide, and a Si vacancy's by 0.18 eV (about 5%) in one of 11 Å. The search for forms had one round unless the method says two, and it can miss a lower one, above all in a glass. After one round, a harder search put some charge over 0.1 eV lower in r²SCAN in 18 of 70 random defects, by 0.55 eV on average (19% of those formation energies) and up to 1.3. After two, a third round did so in 8 of 50 others, by 0.47 eV on average (23% of those formation energies) and up to 1.0. A state with fewer than two unpaired electrons had our DFT code's light search for lower electronic states, and its standard one lowered none of 180 such states. In 139 defects, VASP's r²SCAN levels on the same structures differed by 0.02 eV on average (0.8% of the first layer's HSE06 gap). In 73 cases drawn at random, a wider search from another seed found a passivated form over 0.1 eV lower in r²SCAN for 21, by up to 3.44 eV (74% of its binding energy). In 69 cases, VASP's r²SCAN binding energy on the same structures differed by 0.03 eV on average (0.5%).", "notes": ["The lone interstitial: In HSE06's charge +1 it brings the new bonds Ge50–H194 and Ge58–H194. In HSE06's charge −1 it brings the new bond Ge58–H194.", "At a level outside the gap of Ge, one of the two charges would in time give its carrier to those bands. It stays at the defect here, since this thin cell's gap is wider or its own atoms hold it.", "Bare: In r²SCAN charge 0 lies 0.65 eV lower, by its relaxation alone, once the defect has moved to a site nearby, which isn't counted here.", "Bare: In r²SCAN charge −1 lies 0.29 eV lower, by its relaxation alone, once the defect has moved to a site nearby, which isn't counted here.", "Bare: In a separate study of the same states, a cell of twice the area moved HSE06's level −2/−3 by -0.18 eV (27% of the gap) and −3/−4 by -0.23 eV (35% of the gap). So the levels aren't converged to better than that."], "conventions": "Edges, levels and orbitals count from each functional's own valence edge of Ge, where that layer comes nearest to the bare defect, though a lone interstitial inside that layer counts from the edge at its own place. A built-in field makes that edge vary with depth, which moves any energy that changes the charge. A binding energy is what it takes to remove the passivant, and a reaction energy is negative where passivation gives energy off. An energy at an edge or at mid-gap has the Fermi level there in Ge, and each defect in its lowest held charge. Atoms keep their numbers in the clean stack, added ones follow those, and z runs across the layers. Each near atom is at its periodic image nearest the defect, so a bond may cross the cell's edge. An IAO charge is an atom's charge in our DFT code's intrinsic atomic orbitals.", "band_edges_eV": {"HSE06": {"Ge": {"valence": 0.0, "conduction": 0.67}, "amorphous GeO₂": {"valence": -3.54, "conduction": 1.65}}, "HISS": {"Ge": {"valence": 0.0}, "amorphous GeO₂": {"valence": -4.04, "conduction": 2.24}}, "TASK": {"Ge": {"valence": 0.0, "conduction": 0.73}, "amorphous GeO₂": {"valence": -3.12, "conduction": 2.11}}, "r²SCAN": {"Ge": {"valence": 0.0, "conduction": 0.26}, "amorphous GeO₂": {"valence": -2.87, "conduction": 1.07}}, "G₀W₀ from HSE06, in the bulk crystal, on HSE06's scale, with no like correction to the defect's levels": {"known_error": "G₀W₀'s edges aren't shown to be better than the hybrids'.", "Ge": {"valence": -0.51, "conduction": 0.27}}}, "binding_energy_eV": {"against 3 free H atoms": {"with both in charge +1": {"HSE06": 8.66, "HISS": 9.15, "r²SCAN": 8.79}, "with both in charge 0": {"HSE06": 8.42, "HISS": 9.14, "r²SCAN": 8.52}, "with both in charge −1": {"HSE06": 8.28, "HISS": 8.82, "r²SCAN": 8.36}, "at the valence edge": {"HSE06": 8.36, "HISS": 9.12, "r²SCAN": 8.36}, "at mid-gap": {"HSE06": 8.18, "HISS": 8.82, "r²SCAN": 8.28}, "at the conduction edge": {"HSE06": 7.85, "HISS": 8.44, "r²SCAN": 8.15}}, "against 3 separate atoms of interstitial H, as found at one place 6.3 Å into the Ge": {"at the valence edge, where HSE06 gives that the charge +1": {"HSE06": 5.36, "r²SCAN": 5.49}, "at mid-gap, where HSE06 gives that the charge −1": {"HSE06": 6.18, "r²SCAN": 5.81}, "at the conduction edge, where HSE06 gives that the charge −1": {"HSE06": 4.85, "r²SCAN": 5.48}}}, "reaction_energy_at_mid-gap_eV": {"exchanging atoms with H₂ molecules": {"HISS": -2.04}}, "effect on the gap of Ge": {"bare, it has a deep level in the gap; with the passivant, it has a deep level in the gap": ["HSE06", "HISS"], "bare, it has a deep level in the gap; with the passivant, it has the charge −1 across the gap, as a fixed charge or an ionised acceptor": ["TASK", "r²SCAN"]}, "lowest_held_charges_as_the_Fermi_level_rises_through_that_gap": {"bare": {"HSE06": ["−1", "−2"], "HISS": ["−1", "−2"], "TASK": ["−1", "−2", "−3"], "r²SCAN": ["−1", "−2"]}, "passivated": {"HSE06": ["0", "−1"], "HISS": ["0", "−1"], "TASK": ["−1"], "r²SCAN": ["−1"]}}, "charge_transition_levels_eV": {"bare": {"+1/0": {"HSE06": -0.37, "HISS": -0.09, "TASK": -0.45, "r²SCAN": -0.49}, "0/−1": {"HSE06": -0.06, "HISS": -0.02, "TASK": -0.29, "r²SCAN": -0.25}, "−1/−2": {"HSE06": 0.23, "HISS": 0.55, "TASK": 0.24, "r²SCAN": 0.06}}, "passivated": {"+1/0": {"HSE06": -0.13, "HISS": -0.08, "TASK": -0.31, "r²SCAN": -0.22}, "0/−1": {"HSE06": 0.08, "HISS": 0.3, "TASK": -0.03, "r²SCAN": -0.08}}}, "agreement_of_the_functionals": {"spread_of_the_binding_energy_at_mid-gap": "0.64 eV, or 8% of HSE06's binding energy", "all_give_the_reaction_with_the_elements_one_sign": true}, "bare_at_mid-gap_in_HSE06": [{"charge": "−2", "net_spin_moment_mu_B": 0, "atoms": [{"atom": "Ge82", "bonds_angstrom": {"Ge93": 2.52, "Ge90": 2.527, "Ge77": 2.539}, "bond_angles_degrees": [88.7, 97.5, 103.4], "iao_charge": -0.23, "iao_charge_in_the_clean_stack": -0.05}, {"atom": "Ge68", "bonds_angstrom": {"Ge61": 2.485, "Ge60": 2.485, "Ge79": 2.603}, "bond_angles_degrees": [100.7, 102.3, 103.3], "iao_charge": 0.01, "iao_charge_in_the_clean_stack": 0.01}, {"atom": "Ge65", "bonds_angstrom": {"Ge57": 2.486, "Ge58": 2.494, "Ge73": 2.571}, "bond_angles_degrees": [97.8, 98.9, 104.4], "iao_charge": 0.0, "iao_charge_in_the_clean_stack": 0.0}, {"atom": "Ge83", "bonds_angstrom": {"Ge89": 2.508, "Ge92": 2.527, "Ge75": 2.562}, "bond_angles_degrees": [84.9, 103.7, 105.2], "iao_charge": -0.2, "iao_charge_in_the_clean_stack": -0.06}], "distances_across_the_defect_angstrom": {"Ge68–Ge65": 3.08, "Ge82–Ge83": 3.43, "Ge82–Ge65": 3.48, "Ge82–Ge68": 3.51, "Ge65–Ge83": 3.7, "Ge68–Ge83": 3.7}, "largest_move_of_a_host_atom_angstrom": {"within 5 Å": 0.44, "beyond": 0.16}, "localised_orbitals": [{"eV": -0.25, "spin": "both", "filling": 1.0, "share_on_the_near_atoms": 0.49, "largest_shares": {"Ge83": 0.1, "Ge65": 0.06, "Ge68": 0.06, "Ge89": 0.04}}, {"eV": 0.07, "spin": "both", "filling": 1.0, "share_on_the_near_atoms": 0.58, "largest_shares": {"Ge82": 0.17, "Ge83": 0.09, "Ge90": 0.05, "Ge85": 0.04}}, {"eV": 0.91, "spin": "both", "filling": 0.0, "share_on_the_near_atoms": 0.56, "largest_shares": {"Ge68": 0.14, "Ge65": 0.13, "Ge79": 0.07, "Ge73": 0.06}}], "included_correction_for_periodic_images_eV": 0.17}], "passivated_in_HSE06": [{"charge": "+1", "net_spin_moment_mu_B": 0, "atoms": [{"atom": "H194", "bonds_angstrom": {"Ge82": 1.538}, "iao_charge": -0.07}, {"atom": "H195", "bonds_angstrom": {"Ge65": 1.555}, "iao_charge": -0.06}, {"atom": "H196", "bonds_angstrom": {"Ge83": 1.541}, "iao_charge": -0.06}, {"atom": "Ge82", "bonds_angstrom": {"H194": 1.538, "Ge93": 2.44, "Ge90": 2.453, "Ge77": 2.456}, "bond_angles_degrees": [100.8, 104.8, 105.3, 107.9, 114.8, 121.7], "iao_charge": 0.01, "iao_charge_in_the_clean_stack": -0.05}, {"atom": "Ge68", "bonds_angstrom": {"Ge60": 2.425, "Ge61": 2.426, "Ge79": 2.439}, "bond_angles_degrees": [113.8, 115.3, 118.1], "iao_charge": 0.14, "iao_charge_in_the_clean_stack": 0.01}, {"atom": "Ge65", "bonds_angstrom": {"H195": 1.555, "Ge57": 2.424, "Ge58": 2.434, "Ge73": 2.448}, "bond_angles_degrees": [105.9, 107.5, 108.8, 110.0, 110.2, 114.3], "iao_charge": 0.07, "iao_charge_in_the_clean_stack": 0.0}, {"atom": "Ge83", "bonds_angstrom": {"H196": 1.541, "Ge89": 2.432, "Ge92": 2.457, "Ge75": 2.482}, "bond_angles_degrees": [94.9, 101.6, 109.2, 112.8, 117.3, 121.2], "iao_charge": 0.0, "iao_charge_in_the_clean_stack": -0.06}], "distances_across_the_defect_angstrom": {"Ge68–Ge65": 4.2, "Ge82–Ge68": 4.48, "Ge82–Ge83": 4.48, "Ge82–Ge65": 4.49, "Ge65–Ge83": 4.53, "Ge68–Ge83": 4.61}, "new_bonds_angstrom": {"Ge65–H195": 1.56, "Ge82–H194": 1.54, "Ge83–H196": 1.54}, "largest_move_of_a_host_atom_angstrom": {"within 5 Å": 0.36, "beyond": 0.09}, "localised_orbitals": [{"eV": 0.14, "spin": "both", "filling": 0.0, "share_on_the_near_atoms": 0.58, "largest_shares": {"Ge68": 0.34}}], "included_correction_for_periodic_images_eV": 0.03}, {"charge": "0", "net_spin_moment_mu_B": 1, "atoms": [{"atom": "H194", "bonds_angstrom": {"Ge82": 1.536}, "iao_charge": -0.06}, {"atom": "H195", "bonds_angstrom": {"Ge65": 1.544}, "iao_charge": -0.05}, {"atom": "H196", "bonds_angstrom": {"Ge83": 1.539}, "iao_charge": -0.05}, {"atom": "Ge82", "bonds_angstrom": {"H194": 1.536, "Ge93": 2.441, "Ge90": 2.447, "Ge77": 2.458}, "bond_angles_degrees": [101.1, 104.1, 105.5, 107.6, 114.4, 122.5], "iao_charge": 0.01, "iao_charge_in_the_clean_stack": -0.05}, {"atom": "Ge68", "bonds_angstrom": {"Ge60": 2.45, "Ge61": 2.454, "Ge79": 2.455}, "bond_angles_degrees": [106.8, 108.8, 111.2], "iao_charge": -0.03, "iao_charge_in_the_clean_stack": 0.01}, {"atom": "Ge65", "bonds_angstrom": {"H195": 1.544, "Ge57": 2.427, "Ge73": 2.43, "Ge58": 2.436}, "bond_angles_degrees": [106.1, 107.5, 108.5, 109.6, 111.0, 113.9], "iao_charge": 0.07, "iao_charge_in_the_clean_stack": 0.0}, {"atom": "Ge83", "bonds_angstrom": {"H196": 1.539, "Ge89": 2.429, "Ge92": 2.456, "Ge75": 2.482}, "bond_angles_degrees": [95.0, 100.8, 109.4, 113.0, 117.1, 121.7], "iao_charge": 0.0, "iao_charge_in_the_clean_stack": -0.06}], "distances_across_the_defect_angstrom": {"Ge68–Ge65": 3.98, "Ge82–Ge68": 4.24, "Ge68–Ge83": 4.34, "Ge82–Ge83": 4.49, "Ge82–Ge65": 4.49, "Ge65–Ge83": 4.53}, "new_bonds_angstrom": {"Ge65–H195": 1.54, "Ge82–H194": 1.54, "Ge83–H196": 1.54}, "largest_move_of_a_host_atom_angstrom": {"within 5 Å": 0.26, "beyond": 0.09}, "hirshfeld_spins": {"Ge68": 0.44}, "hyperfine_couplings_MHz": [{"atom": "Ge68", "isotope": "Ge-73", "isotropic": -136.1, "principal_values": [-182.3, -113.4, -112.7]}, {"atom": "H195", "isotope": "H-1", "isotropic": 12.2, "principal_values": [7.1, 8.1, 21.5]}, {"atom": "Ge71", "isotope": "Ge-73", "isotropic": -9.2, "principal_values": [-15.2, -6.5, -6.1]}, {"atom": "Ge55", "isotope": "Ge-73", "isotropic": -9.6, "principal_values": [-14.8, -7.1, -6.9]}], "localised_orbitals": [{"eV": 0.56, "spin": "down", "filling": 0.0, "share_on_the_near_atoms": 0.6, "largest_shares": {"Ge68": 0.3, "Ge79": 0.06, "Ge60": 0.05}}], "included_correction_for_periodic_images_eV": 0.0}, {"charge": "−1", "net_spin_moment_mu_B": 0, "atoms": [{"atom": "H194", "bonds_angstrom": {"Ge82": 1.539}, "iao_charge": -0.05}, {"atom": "H195", "bonds_angstrom": {"Ge68": 1.529}, "iao_charge": -0.05}, {"atom": "H196", "bonds_angstrom": {"Ge65": 1.53}, "iao_charge": -0.05}, {"atom": "Ge82", "bonds_angstrom": {"H194": 1.539, "Ge93": 2.442, "Ge90": 2.444, "Ge77": 2.467}, "bond_angles_degrees": [100.3, 101.7, 107.1, 109.1, 113.9, 123.6], "iao_charge": 0.0, "iao_charge_in_the_clean_stack": -0.05}, {"atom": "Ge68", "bonds_angstrom": {"H195": 1.529, "Ge79": 2.429, "Ge60": 2.441, "Ge61": 2.446}, "bond_angles_degrees": [104.3, 106.6, 109.5, 109.7, 112.1, 114.3], "iao_charge": 0.06, "iao_charge_in_the_clean_stack": 0.01}, {"atom": "Ge65", "bonds_angstrom": {"H196": 1.53, "Ge73": 2.411, "Ge57": 2.431, "Ge58": 2.438}, "bond_angles_degrees": [103.3, 106.9, 109.2, 111.1, 112.1, 113.7], "iao_charge": 0.06, "iao_charge_in_the_clean_stack": 0.0}, {"atom": "Ge83", "bonds_angstrom": {"Ge89": 2.48, "Ge92": 2.493, "Ge75": 2.55}, "bond_angles_degrees": [86.2, 104.4, 106.7], "iao_charge": -0.22, "iao_charge_in_the_clean_stack": -0.06}], "distances_across_the_defect_angstrom": {"Ge82–Ge83": 4.02, "Ge68–Ge83": 4.11, "Ge65–Ge83": 4.17, "Ge68–Ge65": 4.21, "Ge82–Ge68": 4.37, "Ge82–Ge65": 4.51}, "new_bonds_angstrom": {"Ge65–H196": 1.53, "Ge68–H195": 1.53, "Ge82–H194": 1.54}, "largest_move_of_a_host_atom_angstrom": {"within 5 Å": 0.28, "beyond": 0.18}, "localised_orbitals": [{"eV": -0.46, "spin": "both", "filling": 1.0, "share_on_the_near_atoms": 0.47, "largest_shares": {"Ge83": 0.23, "Ge96": 0.08, "Ge92": 0.07, "Ge89": 0.07}}], "included_correction_for_periodic_images_eV": 0.03, "near_atoms_angstrom": {"H194": [0.66, 0.56, 0.62], "H196": [-0.54, 0.46], "H195": [0.69, -0.84, -0.92], "Ge83": [-1.14, -1.42, 1.22], "Ge82": [1.77, 1.34, 1.33], "Ge65": [-1.37, 1.34, -1.9], "Ge68": [1.6, -1.65, -1.84], "Ge73": [-2.7, 2.67, -0.39], "Ge75": [-2.57, -2.91, -0.28], "Ge90": [0.5, 3.08, 2.48], "Ge89": [-3.27, -0.68, 2.24], "Ge93": [3.17, -0.29, 2.48], "Ge77": [2.99, 2.71, -0.33], "Ge92": [-0.08, -3.0, 2.83], "Ge79": [2.91, -3.03, -0.34], "Ge58": [0.13, 2.74, -3.21], "Ge57": [-2.74, -0.16, -3.25], "Ge61": [2.92, -0.13, -3.23], "Ge81": [-1.23, 4.09, 1.0], "Ge60": [0.13, -2.98, -3.27], "Ge97": [1.76, -1.72, 3.88], "Ge84": [1.37, -4.31, 1.16], "O158": [-0.37, 2.51, 3.92]}}], "hydrogen's_vibrations_in_r²SCAN": {"charge": "−1", "stretches_with_only_that_bond's_atoms_moving_per_cm": [{"bond": "Ge65–H196", "length_angstrom": 1.526, "with_H": {"harmonic": 2108, "anharmonic_fundamental": 2028}, "with_D": {"harmonic": 1501, "anharmonic_fundamental": 1461}}], "harmonic_modes_of_its_H_with_all_other_atoms_held_per_cm": [480, 501, 530, 538, 609, 621, 2028, 2088, 2106], "their_zero_point_energy_eV": {"H": 0.589, "D": 0.417}}, "higher_forms_with_the_passivant": {"charge +1": {"r²SCAN": [{"eV_higher": 0.74, "net_spin_moment_mu_B": 0, "new_bonds_angstrom": {"Ge65–H195": 1.53, "Ge68–H194": 1.53, "Ge83–H196": 1.54}}, {"eV_higher": 1.02, "net_spin_moment_mu_B": 0, "new_bonds_angstrom": {"Ge57–H195": 1.67, "Ge65–H195": 1.73, "Ge82–H194": 1.54, "Ge83–H196": 1.54}, "broken_bonds_angstrom": {"Ge57–Ge65": 2.93}}]}, "charge 0": {"r²SCAN": [{"eV_higher": 0.19, "net_spin_moment_mu_B": 1, "new_bonds_angstrom": {"Ge65–H196": 1.53, "Ge68–H195": 1.53, "Ge82–H194": 1.54}}, {"eV_higher": 0.3, "net_spin_moment_mu_B": 1, "new_bonds_angstrom": {"Ge65–H194": 1.53, "Ge68–H195": 1.53, "Ge83–H196": 1.55}}, {"net_spin_moment_mu_B": 1, "new_bonds_angstrom": {"Ge57–H195": 1.7, "Ge65–H195": 1.74, "Ge82–H194": 1.54, "Ge83–H196": 1.54}}]}, "charge −1": {"r²SCAN": [{"eV_higher": 0.11, "net_spin_moment_mu_B": 0, "new_bonds_angstrom": {"Ge68–H195": 1.52, "Ge82–H194": 1.54, "Ge83–H196": 1.54}}, {"eV_higher": 0.2, "net_spin_moment_mu_B": 0, "new_bonds_angstrom": {"Ge65–H196": 1.53, "Ge68–H195": 1.53, "Ge83–H194": 1.56}}, {"eV_higher": 0.74, "net_spin_moment_mu_B": 0, "new_bonds_angstrom": {"Ge65–H195": 1.57, "Ge82–H194": 1.54, "Ge83–H196": 1.54}}]}}, "charges_tried_and_not_held_with_the_passivant": {"r²SCAN": {"+2": "a hole lay in the stack's own filled states, wholly or in part"}}, "run_times": ["r²SCAN relaxation in our DFT code, 30 runs (193 to 194 atoms): 119 to 2,552 s each on 16 vCPUs (AMD EPYC, AMD EPYC 9755, Intel Xeon).", "search of the defect's forms with the learned potential PET-MAD, 6 runs (192 to 195 atoms): 119 to 264 s each on 16 vCPUs (AMD EPYC, Intel Xeon).", "r²SCAN single point with a search for lower states in our DFT code, 6 runs (193 to 194 atoms): 159 to 633 s each on 16 vCPUs (AMD EPYC, Intel Xeon, Intel Xeon Platinum 8488C).", "r²SCAN rough single points on the proposed forms in our DFT code, 14 runs (192 to 195 atoms): 45 to 191 s each on 16 vCPUs (AMD EPYC, AMD EPYC 9755, Intel Xeon).", "r²SCAN relaxation in our DFT code, 78 runs (192 to 195 atoms): 12 to 37 s each on one H100.", "relaxations with a learned potential, and not DFT, 24 runs (192 to 195 atoms): 5 to 15 s each on one shared H100.", "r²SCAN single point with a search for lower states in our DFT code, 13 runs (192 to 195 atoms): 13 to 41 s each on one H100.", "HSE06 relaxation in our DFT code, 5 runs (193 to 194 atoms): 317 to 1,253 s each on 32 vCPUs (AMD EPYC, AMD EPYC 9755, Intel Xeon).", "HSE06 single point with a search for lower states in our DFT code (193 atoms): 48 s on one H200.", "HSE06 relaxation in our DFT code, 13 runs (192 to 195 atoms): 18 to 55 s each on one H100.", "HSE06 single point with a search for lower states in our DFT code, 12 runs (192 to 195 atoms): 42 to 61 s each on one H100.", "HISS single point with a search for lower states in our DFT code, 9 runs (192 to 195 atoms): 61 to 105 s each on one H100.", "HISS single point with a search for lower states in our DFT code (193 atoms): 60 s on one H200.", "TASK single point with a search for lower states in our DFT code, 9 runs (192 to 195 atoms): 15 to 23 s each on one H100.", "TASK single point with a search for lower states in our DFT code (193 atoms): 150 s on 16 vCPUs (AMD EPYC).", "r²SCAN displacements of hydrogen in our DFT code (195 atoms): 1,780 s on 16 vCPUs (AMD EPYC 9755)."]}